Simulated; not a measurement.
{"material": "amorphous C₆₄H₃₆ at 2.759 g/cm³", "family": "covalent amorphous films", "design": {"base": "C", "second": "H", "second_percent": 36, "third": null, "third_percent": 0, "fourth": null, "fourth_percent": 0, "packing": 105}, "nominal_atomic_percent": {"C": 64.0, "H": 36.0}, "method": "One cell of this glass, which learned potentials quenched from the melt and DFT then relaxed. One cell's values scatter about the glass's. Springs hindered gas molecules from forming while it was hot, and where there is Si they also hinder any O from bonding to C or H. The density is an input. So fast a quench leaves far more dangling bonds than a real film has, and the composition may really crystallise or unmix. VASP then calculated the cells in r²SCAN+rVV10 at one k-point, without spin. A cell counts as relaxed if no force is over 0.15 eV/Å. A learned potential proposes how the ions follow a strain or a field, and directions in which it slides are pinned. That can leave one cell's modulus a fifth too high. The moduli are Voigt's averages, an upper bound. Neighbours are counted within 0.4 Å of the sum of their covalent radii but not across four-membered rings, and their means are over the atoms other than hydrogen. The mean bond length averages each kind of bond's median, and leaves out bonds to hydrogen. The formation energy is from the elements' crystals and molecules, whose runs had their own cutoff and k-meshes, with no correction. The electrons' responses are plain r²SCAN's. The spectrum is of independent electrons on a finer mesh, with the empty bands raised by HSE06's shift. The index is at 633 nm, from ε∞ in a finite field, with that spectrum's dispersion. A defect's absorption can pull a cell's index below √ε∞.", "check_against_measurements": {"summary": "Against measurements on deposited films, at their measured densities, this method's mean error, and its root-mean-square error in a change, were: Young's modulus 15% high and 31% (9 cases, and 4 with no value); index 31% high and 76% (10 cases, and 7 with no value); dielectric constant κ 4% low and 23% (13 cases, and 1 with no value). Over amorphous materials of all sorts, they were 1% high and 2% for 50 bond lengths, and 1% high and 13% for 53 coordination numbers. The index did no better than predicting no change. No formation energy or thermal conductivity was compared.", "properties": {"Young's modulus": {"bar": "missed, with an error in a change of 31%, against a bar of 22% and 143% for predicting no change", "least_change_taken_as_resolved": "37%"}, "dielectric constant κ": {"bar": "missed, with an error in a change of 23%, against a bar of 15% and 40% for predicting no change", "least_change_taken_as_resolved": "27%"}, "mean bond length": {"bar": "missed, with an error in a change of 2.7% among films, against a bar of 2% and 22% for predicting no change", "least_change_taken_as_resolved": "4%"}, "mean coordination number": {"bar": "missed, with an error in a change of 13% (15% among films), against a bar of 10% and 69% for predicting no change", "least_change_taken_as_resolved": "17%"}}, "failed": {"refractive index": "an error in a change of 76%, against a bar of 3.5% and 18% for predicting no change"}}, "atoms_in_the_cell": {"C": 85, "H": 48}, "density_g_per_cm3": 2.759, "mean_coordination": 3.847, "mean_bond_length_angstrom": 1.495, "formation_energy_ev_per_atom": 0.355, "pressure_gpa": 39.623, "hse06_gap_between_levels_at_gamma_ev": 1.292, "failures": ["It gave no elastic constants. The learned potential, which proposes the ions' moves, kept sliding into other minima.", "It gave no response to a field. Its ε∞ was very uneven or far too large, as a level in the gap can make it, and is left out."], "structure_from_the_learned_potential": {"cubic_cell_side_angstrom": 8.634, "positions_angstrom": {"C": [[8.096, 5.147, 0.515], [1.3, 8.444, 0.739], [4.561, 1.479, 3.499], [7.463, 4.721, 4.906], [1.26, 2.59, 2.293], [8.503, 8.186, 5.494], [0.745, 4.578, 1.025], [7.199, 8.219, 6.219], [1.792, 6.466, 2.138], [2.474, 5.673, 6.232], [0.885, 2.441, 7.692], [7.788, 7.03, 1.76], [2.817, 4.553, 5.319], [3.17, 6.895, 8.084], [3.67, 8.012, 3.619], [0.513, 1.369, 2.648], [4.835, 8.255, 6.108], [4.409, 4.952, 7.513], [0.792, 3.309, 6.478], [5.19, 8.495, 1.793], [6.06, 0.181, 5.461], [7.316, 0.43, 7.444], [7.272, 1.788, 6.824], [2.99, 2.363, 6.656], [4.598, 6.844, 5.962], [6.462, 2.009, 1.354], [1.817, 5.752, 3.394], [7.582, 8.47, 1.897], [6.254, 1.649, 5.715], [6.199, 0.226, 8.387], [3.458, 2.78, 7.984], [1.661, 1.015, 4.87], [8.34, 5.628, 5.844], [1.819, 6.879, 5.786], [8.615, 8.158, 3.991], [0.714, 0.739, 5.954], [5.457, 2.7, 3.225], [7.442, 0.173, 3.373], [1.583, 5.276, 7.329], [7.085, 5.956, 2.504], [1.222, 0.388, 3.601], [0.07, 1.989, 6.503], [3.167, 4.55, 1.064], [2.254, 7.829, 1.774], [7.805, 4.997, 3.51], [6.506, 5.024, 7.474], [6.402, 0.516, 1.198], [5.04, 1.016, 7.973], [5.12, 3.837, 4.127], [3.42, 4.165, 8.286], [0.489, 3.84, 2.276], [3.268, 1.525, 2.726], [0.738, 7.266, 8.537], [2.134, 3.239, 5.736], [2.941, 4.877, 3.852], [5.967, 4.605, 5.132], [1.824, 6.251, 8.402], [0.302, 4.682, 6.864], [2.218, 1.871, 7.881], [6.895, 2.533, 2.677], [1.915, 5.507, 1.06], [5.511, 5.276, 8.497], [0.18, 0.599, 1.409], [7.606, 3.83, 2.504], [5.642, 2.869, 0.677], [6.171, 8.339, 4.038], [0.509, 6.875, 5.701], [5.573, 4.323, 6.576], [3.131, 8.32, 7.85], [7.808, 4.506, 7.875], [4.412, 4.959, 1.831], [0.666, 4.776, 3.45], [4.251, 0.19, 7.148], [2.547, 0.078, 2.917], [3.729, 6.14, 6.93], [7.843, 1.611, 3.374], [4.723, 2.217, 8.437], [4.968, 0.071, 3.242], [4.337, 4.9, 3.347], [2.366, 2.555, 3.267], [5.631, 4.383, 1.033], [2.244, 0.513, 8.408], [8.095, 6.633, 0.401], [1.996, 2.379, 4.587], [6.998, 4.781, 1.543]], "H": [[4.921, 3.025, 2.359], [5.882, 7.822, 8.309], [8.446, 1.329, 0.709], [2.375, 7.789, 5.822], [0.558, 7.627, 7.552], [5.69, 5.608, 4.915], [3.629, 1.701, 6.122], [0.002, 7.134, 3.692], [6.533, 2.216, 4.863], [7.312, 6.938, 8.365], [5.332, 7.435, 1.604], [0.825, 4.134, 4.305], [3.685, 6.974, 3.371], [8.249, 0.285, 7.936], [7.609, 6.101, 6.432], [3.454, 1.711, 1.673], [3.199, 7.691, 1.299], [4.342, 0.176, 1.213], [1.717, 6.487, 4.171], [0.439, 6.798, 2.119], [4.803, 5.831, 3.626], [3.814, 4.341, 5.632], [2.605, 0.55, 5.147], [1.052, 3.847, 0.311], [5.588, 6.48, 6.118], [4.32, 6.52, 4.981], [2.27, 4.402, 7.793], [1.287, 0.358, 6.782], [5.562, 3.283, 6.787], [6.135, 6.269, 2.886], [3.841, 6.731, 0.279], [2.709, 3.818, 3.361], [7.672, 3.483, 8.137], [0.272, 2.614, 8.543], [5.542, 6.298, 0.225], [8.116, 2.005, 4.344], [7.878, 3.73, 5.066], [5.305, 2.043, 6.018], [4.268, 1.525, 4.543], [6.258, 7.261, 4.131], [4.507, 6.03, 1.675], [4.395, 3.338, 4.752], [6.905, 7.237, 6.498], [6.571, 6.028, 7.112], [1.689, 2.418, 1.315], [2.844, 3.624, 1.497], [6.916, 2.473, 7.556], [3.566, 8.116, 4.673]]}}, "structure_relaxed_by_dft": {"cubic_cell_side_angstrom": 8.634, "positions_angstrom": {"C": [[8.103, 5.163, 0.515], [1.29, 8.452, 0.737], [4.552, 1.449, 3.501], [7.458, 4.707, 4.905], [1.279, 2.613, 2.294], [8.512, 8.198, 5.495], [0.759, 4.589, 1.039], [7.205, 8.221, 6.223], [1.976, 6.425, 2.115], [2.476, 5.665, 6.234], [0.866, 2.447, 7.684], [7.826, 7.05, 1.787], [2.809, 4.539, 5.321], [3.174, 6.903, 8.089], [3.683, 7.971, 3.609], [0.532, 1.377, 2.657], [4.815, 8.259, 6.072], [4.429, 4.966, 7.523], [0.773, 3.32, 6.475], [5.184, 8.492, 1.794], [6.066, 0.166, 5.453], [7.298, 0.435, 7.448], [7.265, 1.788, 6.814], [2.96, 2.371, 6.651], [4.593, 6.84, 5.959], [6.462, 2.012, 1.347], [1.835, 5.77, 3.39], [7.564, 8.499, 1.886], [6.25, 1.645, 5.703], [6.172, 0.22, 8.385], [3.457, 2.795, 7.959], [1.727, 0.988, 4.879], [8.331, 5.626, 5.823], [1.816, 6.869, 5.797], [8.622, 8.159, 3.995], [0.733, 0.741, 5.951], [5.441, 2.681, 3.229], [7.449, 0.183, 3.372], [1.591, 5.254, 7.343], [7.056, 5.958, 2.498], [1.237, 0.376, 3.607], [0.07, 1.983, 6.496], [3.252, 4.476, 1.056], [2.267, 7.827, 1.76], [7.776, 5.002, 3.506], [6.513, 5.021, 7.483], [6.388, 0.509, 1.196], [5.016, 1.019, 7.956], [5.114, 3.82, 4.148], [3.499, 4.156, 8.339], [0.491, 3.857, 2.291], [3.246, 1.468, 2.721], [0.736, 7.282, 8.534], [2.097, 3.234, 5.723], [2.947, 4.885, 3.873], [5.966, 4.583, 5.151], [1.824, 6.272, 8.405], [0.286, 4.695, 6.855], [2.203, 1.876, 7.873], [6.897, 2.533, 2.673], [1.903, 5.539, 1.057], [5.525, 5.29, 8.508], [0.177, 0.618, 1.415], [7.608, 3.837, 2.504], [5.662, 2.876, 0.66], [6.184, 8.327, 4.036], [0.509, 6.872, 5.691], [5.569, 4.318, 6.598], [3.14, 8.333, 7.85], [7.815, 4.516, 7.877], [4.435, 4.953, 1.844], [0.659, 4.813, 3.458], [4.221, 0.221, 7.089], [2.556, 0.049, 2.915], [3.723, 6.139, 6.937], [7.858, 1.626, 3.379], [4.72, 2.227, 8.409], [4.971, 0.044, 3.244], [4.351, 4.897, 3.364], [2.395, 2.551, 3.248], [5.649, 4.385, 1.034], [2.236, 0.522, 8.403], [8.092, 6.646, 0.394], [2.009, 2.361, 4.583], [7.01, 4.791, 1.534]], "H": [[4.922, 3.025, 2.369], [5.845, 7.82, 8.305], [8.45, 1.362, 0.72], [2.347, 7.785, 5.903], [0.558, 7.637, 7.546], [5.701, 5.584, 4.927], [3.612, 1.71, 6.127], [0.02, 7.125, 3.711], [6.525, 2.2, 4.842], [7.296, 6.945, 8.374], [5.309, 7.435, 1.578], [0.833, 4.207, 4.329], [3.696, 6.944, 3.312], [8.221, 0.299, 7.963], [7.586, 6.107, 6.38], [3.435, 1.673, 1.665], [3.193, 7.784, 1.24], [4.33, 0.195, 1.236], [1.75, 6.539, 4.136], [0.207, 6.933, 2.179], [4.819, 5.831, 3.636], [3.792, 4.31, 5.658], [2.63, 0.472, 5.173], [1.069, 3.854, 0.337], [5.59, 6.495, 6.106], [4.299, 6.497, 4.989], [2.153, 4.395, 7.772], [1.278, 0.339, 6.782], [5.556, 3.276, 6.818], [6.085, 6.25, 2.836], [3.847, 6.736, 0.284], [2.767, 3.766, 3.343], [7.681, 3.495, 8.144], [0.259, 2.623, 8.54], [5.563, 6.302, 0.259], [8.136, 2.029, 4.347], [7.887, 3.721, 5.056], [5.302, 2.048, 6.0], [4.26, 1.486, 4.546], [6.289, 7.248, 4.126], [4.497, 6.025, 1.686], [4.393, 3.314, 4.767], [6.917, 7.241, 6.511], [6.568, 6.02, 7.119], [1.683, 2.445, 1.302], [2.871, 3.595, 1.525], [6.91, 2.501, 7.519], [3.558, 8.04, 4.661]]}}, "run_times": ["melt and quenches on learned NEPs in LAMMPS, and an anneal on PET-MAD-S 1.6, 6 runs (133 to 134 atoms): 10,232 to 16,653 s each on 4 vCPUs (AMD EPYC).", "r²SCAN+rVV10 relaxation in VASP, 6 runs (133 to 134 atoms): 186 to 2,635 s each on 16 vCPUs (AMD EPYC, Intel Xeon).", "r²SCAN response to a field in VASP, 2 runs (133 to 134 atoms): 786 to 960 s each on 16 vCPUs (AMD EPYC).", "r²SCAN+rVV10 force constants in VASP, 2 runs (133 to 134 atoms): 877 to 886 s each on 16 vCPUs (AMD EPYC).", "r²SCAN+rVV10 elastic constants in VASP, with no result: 566 s on 16 vCPUs (AMD EPYC).", "HSE06 levels in VASP, 4 runs (133 to 134 atoms): 57 to 83 s each on 16 vCPUs (AMD EPYC).", "r²SCAN optical spectrum in VASP, 4 runs (133 to 134 atoms): 210 to 299 s each on 16 vCPUs (AMD EPYC).", "r²SCAN+rVV10 elastic constants in VASP, 4 runs (133 to 134 atoms): 580 to 1,038 s each on 16 vCPUs (AMD EPYC).", "r²SCAN response to a field in VASP, with no result, 2 runs: 45 to 212 s each on 16 vCPUs (AMD EPYC)."]}